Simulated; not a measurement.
{"defect": "a dangling bond on Si, backed by two Si and one Ge", "passivant": "F", "place": "0.6 Å into the Si₀.₅Ge₀.₅ from interface 1, the upper (001) face of Si₀.₅Ge₀.₅ under SiO₂", "stack": "HfO₂/SiO₂ on Si₀.₅Ge₀.₅(001)", "series": ["one dangling bond's passivants (at H104, a dangling bond on Si, backed by two Si and one Ge) in a stack of HfO₂/SiO₂ on Si₀.₅Ge₀.₅(001), by the passivant", "F on the dangling bonds in a stack of HfO₂/SiO₂ on Si₀.₅Ge₀.₅(001)", "F, at the dangling bond that H104 leaves in a stack of HfO₂/SiO₂ on Si(001), and in stacks of the same bonding, by the channel's share of Ge"], "model": "The clean cell has 289 atoms and is 10.9 × 10.9 Å in the plane. It repeats 16 Å of Si₀.₅Ge₀.₅, 6 Å of amorphous SiO₂, 10 Å of amorphous HfO₂ and 6 Å of amorphous SiO₂, with no vacuum. The cell is a periodic stack of 16 Å of Si₀.₅Ge₀.₅(001), at Si's r²SCAN lattice in the plane, and 10 Å of amorphous HfO₂, of about 9.5 g/cm³, with 6 Å of amorphous SiO₂ between them on each side. The alloy is ordered, and its outermost plane on each face is all Si. The channel's two faces have 24 Si–O and 4 Si–H bonds, and 2 Si–Si between their own atoms. The film has just enough oxygen to close every shell. The learned potentials NEP89 and PET-MAD melted the film and cooled it over about 160 ps, with restraints that kept the faces' chosen bonds, the layers and a small dipole, and kept it from crystallising. It was chosen from several such quenches for a clean gap and a weak field in the channel, in r²SCAN, as HfO₂/SiO₂ on Si(001), whose elements were then changed. r²SCAN made and undid 12 defects in it, to let it settle, and relaxed its atoms and its period. A real interface has many local structures, and this is only one model.", "method": "Plane-wave PAW DFT in our DFT code, with waves that fade out about a cutoff of 510 eV and end at 561, the one k-point (¼, ¼, ¼) and 0.01 eV of Gaussian smearing. The meta-GGA r²SCAN and the screened hybrid HSE06 each relaxed all the atoms, at a fixed lattice. The learned potential PET-MAD, which knows no charge, relaxed 11 starts of the bare defect and 40 with the passivant, and proposed their forms. Rough neutral single points, and then the relaxed states' orbitals, suggested which charges could be stable with the Fermi level between about -1.6 and 2.5 eV on HSE06's scale below. No charge past ±4 was tried, nor past ±2 in a cell that differs from the clean one only by an O atom or an added H. r²SCAN relaxed the likeliest forms, and any that were built by rule, with the charge +1, 0 or −1 when bare and 0, −1 or −2 with the passivant. In each charge that the passivated one held, it also relaxed any new form among the lowest two that another learned potential found from those forms and 32 or more distortions. For the passivated defect that search had two rounds, whose starts and forms are counted together, repeats included. The second had more and other distortions, and handed up to twice as many forms to r²SCAN. HSE06 relaxed the lowest of them, and further starts. Each charge's lowest state was then solved again with a free spin and a search for lower electronic states. A charge counts only if it stays at the defect, and its periodic images are removed by this study's own solution of Komsa and Pasquarello's model for layered dielectrics. The single points are only of the charges that HSE06 holds. So small a cell can't show a shallow level. A layer's band edges are calculated apart, in the same functional on a k-mesh, and lined up by the potential at its inner atoms. They are the bulk material's, and lack a thin layer's confinement, though a monolayer's are those of the lone sheet. A crystal's have r²SCAN's shift from spin–orbit coupling, which nothing else has, and a glass's lie in the tails of its bands. No energy has vibrations or temperature.", "known_errors": "Against 10 measured activation energies of H₂'s reaction with dangling bonds and of the H's loss, with zero-point terms, HSE06 was 0.35 eV off on average (16% of their size). That missed our marks, but beat predicting no change between like cases. The others' mean misses were: HISS 0.36 eV (17%), r²SCAN 0.39 eV (18%). At the Si and Ge of a channel, its barriers counted from H₂ in the gas were on average 0.33 eV too low (21%), and its energies to free an H atom 0.48 eV too high (18%). Some of the measured barriers count from H₂ dissolved in the oxide, which could move that first error by 0.1 eV (6%) either way. Those are all in Si, SiGe, SiC or SiO₂, and no other material's, passivant's or step's energy was checked. r²SCAN's anharmonic X–H stretches were on average 2.6% from 12 measured ones, some of them on free surfaces. That failed our check, as it did no better between like cases than predicting no change. Against 10 measured levels of dangling bonds at Si and SiC under SiO₂, HSE06 was 0.58 eV off on average (28% of the gap). That failed our check, as it did no better between like cases than predicting no change. On Si its +1/0 levels were on average 0.31 eV too low (28%), and its 0/−1 levels 0.13 eV too high (12%). On SiC those of a C adatom over a second-layer C, which may not be the measured centre, were 2.01 eV too high (62%). Against 46 measured levels of main-group defects in bulk crystals, placed in the middle of such stacks' channels, HSE06 gave a value for 43, and was 0.13 eV off on average (7% of the gap). That missed our marks, but beat predicting no change between like cases. Against 24 measured levels of transition metals placed likewise, HSE06 was 0.18 eV off on average (13% of the gap). That passed our check. Against 9 measured levels in insulators, which are less surely assigned, HSE06 gave a value for 7, and was 0.54 eV off on average (8% of the insulator's calculated gap), mostly too low. That missed our marks, but beat predicting no change between like cases. Against 36 measured valence offsets at insulators, HSE06 was 0.73 eV off on average (36% of their size), mostly too low. That missed our marks, but beat predicting no change between like cases. HSE06's isotropic hyperfine couplings were a median of 22% from 9 measured ones. That missed our marks, but beat predicting no change between like cases. This stack's HSE06 barrier for holes from amorphous HfO₂ into amorphous SiO₂, as a mean over its interfaces, is 0.54 eV (53%) under the median of 2 laboratories' measurements. This stack's HSE06 barrier for electrons from Si₀.₅Ge₀.₅ into amorphous SiO₂, as a mean over its interfaces, is 0.75 eV (24%) under one laboratory's measurement. A 4×4 k-mesh moved r²SCAN's formation energies of seven defects by up to 0.03 eV (about 1%) in a stack on Si that is 12 Å wide, and a Si vacancy's by 0.18 eV (about 5%) in one of 11 Å. The search for forms had one round unless the method says two, and it can miss a lower one, above all in a glass. After one round, a harder search put some charge over 0.1 eV lower in r²SCAN in 18 of 70 random defects, by 0.55 eV on average (19% of those formation energies) and up to 1.3. After two, a third round did so in 8 of 50 others, by 0.47 eV on average (23% of those formation energies) and up to 1.0. A state with fewer than two unpaired electrons had our DFT code's light search for lower electronic states, and its standard one lowered none of 180 such states. In 139 defects, VASP's r²SCAN levels on the same structures differed by 0.02 eV on average (0.8% of the first layer's HSE06 gap). In 73 cases drawn at random, a wider search from another seed found a passivated form over 0.1 eV lower in r²SCAN for 21, by up to 3.44 eV (74% of its binding energy). In 69 cases, VASP's r²SCAN binding energy on the same structures differed by 0.03 eV on average (0.5%).", "notes": ["The stack was built round an H atom at this site, so a larger passivant may have less room than one that was there as the insulator grew.", "In each charge the search preferred forms in which the passivant stays as a cap on that atom. One with other bonds can be lower.", "The lone interstitial: In HSE06's charge +1 it brings the new bonds Si52–F290 and Si63–F290. In HSE06's charge −1 it brings the new bond Si58–F290.", "Bare: At a level outside the gap of Si₀.₅Ge₀.₅, one of the two charges would in time give its carrier to those bands. It stays at the defect here, since this thin cell's gap is wider or its own atoms hold it.", "With the passivant: Other charges were tried only in r²SCAN, which gave none that HSE06 took up. This cell can't show a shallow level.", "With the passivant: The defect may have further levels in its own layer's wider gap, since a charge whose orbital lies in the bands of Si₀.₅Ge₀.₅ can't be kept on it here.", "Bare: In a separate study of the same states, a cell of twice the area moved HSE06's level +1/0 by -0.11 eV (14% of the gap). So the levels aren't converged to better than that."], "conventions": "Edges, levels and orbitals count from each functional's own valence edge of Si₀.₅Ge₀.₅, where that layer comes nearest to the bare defect, though a lone interstitial inside that layer counts from the edge at its own place. A built-in field makes that edge vary with depth, which moves any energy that changes the charge. A binding energy is what it takes to remove the passivant, and a reaction energy is negative where passivation gives energy off. An energy at an edge or at mid-gap has the Fermi level there in Si₀.₅Ge₀.₅, and each defect in its lowest held charge. Atoms keep their numbers in the clean stack, added ones follow those, and z runs across the layers. Each near atom is at its periodic image nearest the defect, so a bond may cross the cell's edge. An IAO charge is an atom's charge in our DFT code's intrinsic atomic orbitals.", "band_edges_eV": {"HSE06": {"Si₀.₅Ge₀.₅": {"valence": 0.0, "conduction": 0.74}, "amorphous SiO₂": {"valence": -4.49, "conduction": 2.98}, "amorphous HfO₂": {"valence": -3.71, "conduction": 1.85}}, "HISS": {"Si₀.₅Ge₀.₅": {"valence": 0.0, "conduction": 0.98}, "amorphous SiO₂": {"valence": -5.02, "conduction": 3.53}, "amorphous HfO₂": {"valence": -4.18, "conduction": 2.18}}, "TASK": {"Si₀.₅Ge₀.₅": {"valence": 0.0, "conduction": 0.72}, "amorphous SiO₂": {"valence": -4.26, "conduction": 4.24}, "amorphous HfO₂": {"valence": -3.42, "conduction": 1.9}}, "r²SCAN": {"Si₀.₅Ge₀.₅": {"valence": 0.0, "conduction": 0.42}, "amorphous SiO₂": {"valence": -3.86, "conduction": 2.5}, "amorphous HfO₂": {"valence": -3.15, "conduction": 1.29}}, "G₀W₀ from HSE06, in the bulk crystal, on HSE06's scale, with no like correction to the defect's levels": {"known_error": "G₀W₀'s edges aren't shown to be better than the hybrids'. It has no vertex terms or vibrations, its gap of Si is 1.41 eV, or 26% over the 1.12 measured at room temperature, and a start from r²SCAN made seven crystals' gaps 6 to 15% narrower.", "Si₀.₅Ge₀.₅": {"valence": -0.55, "conduction": 0.43}}}, "binding_energy_eV": {"against a free F atom": {"with both in charge 0": {"HSE06": 5.68, "HISS": 5.78, "r²SCAN": 5.79}, "at the valence edge": {"HSE06": 5.68, "HISS": 5.78, "r²SCAN": 5.79}, "at mid-gap": {"HSE06": 5.61, "HISS": 5.78, "r²SCAN": 5.68}, "at the conduction edge": {"HSE06": 5.24, "HISS": 5.41, "r²SCAN": 5.47}}, "against interstitial F, as found at one place 6.6 Å into the Si₀.₅Ge₀.₅": {"at the valence edge, where HSE06 gives that the charge +1": {"HSE06": 2.79, "r²SCAN": 2.89}, "at mid-gap, where HSE06 gives that the charge −1": {"HSE06": 3.03, "r²SCAN": 2.79}, "at the conduction edge, where HSE06 gives that the charge −1": {"HSE06": 2.3, "r²SCAN": 2.37}}}, "reaction_energy_at_mid-gap_eV": {"exchanging atoms with F₂ molecules": {"HSE06": -4.83, "HISS": -5.14, "r²SCAN": -4.82}, "from HF, giving off 1/2 H₂": {"HSE06": -1.93, "HISS": -2.1, "r²SCAN": -2.0}}, "effect on the gap of Si₀.₅Ge₀.₅": {"bare, it has a deep level in the gap; with the passivant, it is neutral across the gap": ["HSE06", "HISS", "r²SCAN"]}, "lowest_held_charges_as_the_Fermi_level_rises_through_that_gap": {"bare": {"HSE06": ["0", "−1"], "HISS": ["0", "−1"], "TASK": ["0", "−1"], "r²SCAN": ["0", "−1"]}, "passivated": {"HSE06": ["0"], "HISS": ["0"], "r²SCAN": ["0"]}}, "charge_transition_levels_eV": {"bare": {"0/−1": {"HSE06": 0.3, "HISS": 0.61, "TASK": 0.07, "r²SCAN": 0.1}}, "passivated": "No deep level was found."}, "agreement_of_the_functionals": {"spread_of_the_binding_energy_at_mid-gap": "0.17 eV, or 3% of HSE06's binding energy", "all_give_the_reaction_with_the_elements_one_sign": true, "all_give_one_effect_on_the_gap": true}, "bare_at_mid-gap_in_HSE06": [{"charge": "−1", "net_spin_moment_mu_B": 0, "atoms": [{"atom": "Si93", "bonds_angstrom": {"Si82": 2.402, "Si92": 2.444, "Ge87": 2.456}, "bond_angles_degrees": [96.1, 98.8, 101.4], "iao_charge": -0.27, "iao_charge_in_the_clean_stack": 0.09}], "largest_move_of_a_host_atom_angstrom": {"within 5 Å": 0.37, "beyond": 0.04}, "localised_orbitals": [{"eV": -0.15, "spin": "both", "filling": 1.0, "share_on_the_near_atoms": 0.61, "largest_shares": {"Si93": 0.32, "Si92": 0.06}}], "included_correction_for_periodic_images_eV": -0.05}], "passivated_in_HSE06": [{"charge": "0", "net_spin_moment_mu_B": 0, "atoms": [{"atom": "F290", "bonds_angstrom": {"Si93": 1.61}, "iao_charge": -0.54}, {"atom": "Si93", "bonds_angstrom": {"F290": 1.61, "Si82": 2.369, "Ge87": 2.41, "Si92": 2.438}, "bond_angles_degrees": [105.5, 107.8, 109.2, 110.0, 111.1, 112.9], "iao_charge": 0.64, "iao_charge_in_the_clean_stack": 0.09}], "new_bonds_angstrom": {"Si93–F290": 1.61}, "largest_move_of_a_host_atom_angstrom": {"within 5 Å": 0.03, "beyond": 0.02}, "included_correction_for_periodic_images_eV": 0.0, "near_atoms_angstrom": {"F290": [0.12, 0.26, 0.75], "Si93": [-0.12, -0.26, -0.75], "Si82": [-0.92, 1.52, -2.1], "Si92": [-1.91, -1.91, -0.72], "Ge87": [1.88, -1.16, -1.75], "O103": [-2.66, -1.99, 0.77], "Si90": [-2.53, 2.71, -0.87], "O105": [3.0, 2.42, 0.59], "O101": [-2.08, 3.5, 0.48], "Ge79": [0.49, -2.5, -3.31], "O120": [-2.49, 2.09, 2.64], "O289": [2.34, 1.71, 3.06], "Si74": [-2.25, 0.29, -3.6], "O214": [-3.18, -0.43, 2.81], "Ge83": [-3.55, -1.08, -2.2], "Ge84": [-0.96, -3.82, -1.86], "O201": [1.53, -0.61, 4.07], "O220": [1.34, 3.76, 2.02], "Si251": [2.72, 2.93, 2.1]}}], "higher_forms_with_the_passivant": {"charge 0": {"r²SCAN": [{"eV_higher": 3.24, "net_spin_moment_mu_B": 0, "new_bonds_angstrom": {"Ge83–O103": 1.8, "Si92–Si275": 2.55, "Si93–F290": 1.62}, "broken_bonds_angstrom": {"Ge83–Si92": 3.12, "O103–Si275": 3.1}}]}}, "charges_tried_and_not_held_with_the_passivant": {"r²SCAN": {"−2": "an electron lay in the stack's own empty states, wholly or in part"}}, "run_times": ["r²SCAN relaxation in our DFT code, 19 runs (288 to 290 atoms): 192 to 2,353 s each on 16 vCPUs (AMD EPYC, Intel Xeon).", "search of the defect's forms with the learned potential PET-MAD, 5 runs (288 to 290 atoms): 218 to 586 s each on 16 vCPUs (AMD EPYC, Intel Xeon).", "r²SCAN single point with a search for lower states in our DFT code, 5 runs (288 to 289 atoms): 264 to 1,045 s each on 32 vCPUs (AMD EPYC, Intel Xeon).", "r²SCAN rough single points on the proposed forms in our DFT code, 11 runs (288 to 290 atoms): 151 to 646 s each on 16 vCPUs (AMD EPYC, Intel Xeon).", "r²SCAN relaxation in our DFT code, 12 runs (288 to 290 atoms): 253 to 2,041 s each on 32 vCPUs (AMD EPYC, AMD EPYC 9755, Intel Xeon).", "HSE06 relaxation in our DFT code, 5 runs (288 to 289 atoms): 24 to 46 s each on one H200.", "HSE06 single point with a search for lower states in our DFT code, 4 runs (288 to 289 atoms): 78 to 85 s each on one H200.", "HISS single point with a search for lower states in our DFT code, 4 runs (288 to 289 atoms): 91 to 114 s each on one H200.", "TASK single point with a search for lower states in our DFT code, 4 runs (288 to 289 atoms): 223 to 1,117 s each on 32 vCPUs (AMD EPYC, Intel Xeon).", "relaxations with a learned potential, and not DFT, 8 runs (289 to 290 atoms): 6 to 14 s each on one shared H100.", "HSE06 relaxation in our DFT code, 5 runs (289 to 290 atoms): 24 to 64 s each on one H100.", "HSE06 single point with a search for lower states in our DFT code, 4 runs (289 to 290 atoms): 84 to 94 s each on one H100.", "HISS single point with a search for lower states in our DFT code (289 atoms): 1,751 s on 60 vCPUs (AMD EPYC).", "r²SCAN relaxation in our DFT code, 17 runs (289 to 290 atoms): 17 to 42 s each on one H100.", "r²SCAN single point with a search for lower states in our DFT code, 3 runs (290 atoms): 22 to 25 s each on one H100."]}